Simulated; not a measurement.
{"formula": "YCo2CmO6", "space_group": "Pmc2_1", "property": "electric field gradients and quadrupole couplings", "method": {"name": "r²SCAN+U (U = 2.3 eV on Co)", "program": "dft", "known_error": "In our tests on 74 crystals, none a known magnet or with a U, 83 quadrupole couplings lay typically 10% from the measured ones, but small ones can be far off, and in four salts with nearly degenerate d orbitals Fe's Mössbauer splittings were mostly 1.6 to 3 times too large."}, "notes": ["The gradients are for atoms at rest. Vzz is the tensor's principal value of largest size. A coupling is the size of eQVzz/h, for the isotope's tabulated quadrupole moment Q (Stone, IAEA, INDC(NDS)-0833, 2021). A site's number counts its element's sites in the structure's order.", "Spin–orbit coupling is left out, which can move the gradients at and beside Cm. In our tests it moved some heavy elements' by next to nothing, and Bi's in Bi₂Se₃ by over half.", "The remaining notes are on the crystal's structure and ground state.", "Nearly all the compounds of Cm from which the hull is built are copies of like elements' compounds, so a missing competing phase is likelier than usual.", "In our tests on oxides, the gap in r²SCAN with a U missed measured ones by 0.5 eV on average, and was about as often too wide as too narrow.", "With spin–orbit coupling a gap in r²SCAN+U is usually too narrow, so it needn't be nearer the real one than the gap without.", "r²SCAN+U can choose the wrong magnetic order, or give one to a crystal that really has none."], "caution": "Some of these results are doubtful; see the notes after them.", "values": {"sites": {"Y": {"Vzz_1e21_V_per_m2": -6.42, "asymmetry": 0.14}, "Co": {"Vzz_1e21_V_per_m2": 1.82, "asymmetry": 0.88, "isotope": "59Co", "quadrupole_coupling_size_MHz": 18.5, "highest_NQR_line_MHz": 3.64}, "Cm": {"Vzz_1e21_V_per_m2": null}, "O1": {"Vzz_1e21_V_per_m2": 9.6, "asymmetry": 0.29, "isotope": "17O", "quadrupole_coupling_size_MHz": 5.94, "highest_NQR_line_MHz": 1.75}, "O2": {"Vzz_1e21_V_per_m2": 9.39, "asymmetry": 0.17, "isotope": "17O", "quadrupole_coupling_size_MHz": 5.82, "highest_NQR_line_MHz": 1.74}, "O3": {"Vzz_1e21_V_per_m2": 9.28, "asymmetry": 0.04, "isotope": "17O", "quadrupole_coupling_size_MHz": 5.74, "highest_NQR_line_MHz": 1.72}, "O4": {"Vzz_1e21_V_per_m2": 9.25, "asymmetry": 0.12, "isotope": "17O", "quadrupole_coupling_size_MHz": 5.72, "highest_NQR_line_MHz": 1.71}}}, "structure": {"cell": {"a": 7.485, "b": 5.241, "c": 5.417}, "sites": [["Y", "2a", 0, 0.2348, 0], ["Co", "4c", 0.2455, 0.2512, 0.4381], ["Cm", "2b", 0.5, 0.2629, 0.8829], ["O", "2a", 0, 0.3449, 0.4108], ["O", "2b", 0.5, 0.1706, 0.4531], ["O", "4c", 0.1973, 0.0474, 0.7319], ["O", "4c", 0.2886, 0.4506, 0.1425]], "relaxed_in": "r²SCAN+U (U = 2.3 eV on Co)", "starting_structure": "a guess, made by putting other elements into another crystal's structure, with its cell estimated from like compounds, by learned potentials and a fit to DFT's volumes"}, "ground_state": {"method": "r²SCAN+U", "program": "dft", "energy_above_hull_meV_per_atom": 28, "magnetic_order": "antiferromagnetic"}, "notes_on_the_results": {"notes": ["In 10²¹ V/m², Vzz comes out as −29.2 (asymmetry 0.47) at Cm. That isn't given as a value, since the f shell may be partly filled, and this calculation can't be relied on for which of its orbitals are filled.", "By Löwdin's projections, Co's d orbitals hold 7.21 electrons, and dxy + dx²−y² − (dxz + dyz)/2 − dz² is +0.06, with z along the axis of Vzz. These counts move charge from anions to cations, so they compare only between sites with like neighbours, and to about 0.03 electron. A positive imbalance makes Vzz more positive, but uneven p orbitals, which aren't counted, often outweigh it.", "The gradients are those of the magnetic state, whose order, uneven filling of the orbitals or slight distortion can give a site a gradient or an asymmetry that the structure's symmetry forbids. Where it makes a site's atoms differ, the largest is given. Vzz runs from −1.55 to +1.82 at Co. An NQR line leaves out the hyperfine field of that order, which would split it.", "Where the asymmetry is near 1, Vzz's sign and axis say little.", "The remaining notes are on the crystal's structure and ground state.", "One compound that might be among its lowest competing phases, Co₃Cm₄O₁₀ (structure by analogy, space group P2_1/c, with 68 atoms in its primitive cell), went uncalculated, so the energy above the hull may be too low."]}, "run_times": {"this_property": ["r²SCAN+U single point with electric field gradients (20 atoms, 200 k-points, spin-polarised): 92 s on 16 vCPUs (AMD EPYC).", "r²SCAN+U single point (20 atoms, 200 k-points, spin-polarised): 3.0 min on 16 vCPUs (Intel Xeon).", "Together these used 73 vCPU-minutes."]}}